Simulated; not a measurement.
{"formula": "KCa12Si4O18(SO4)2F", "space_group": "R-3m", "property": "electric field gradients and quadrupole couplings", "method": {"name": "r²SCAN", "program": "dft", "known_error": "In our tests on 74 crystals, 83 quadrupole couplings of various elements lay typically 10% from the measured ones, and within 25% four times in five, though small ones can be far off."}, "notes": ["The gradients are for atoms at rest. Vzz is the tensor's principal value of largest size. A coupling is the size of eQVzz/h, for the isotope's tabulated quadrupole moment Q (Stone, IAEA, INDC(NDS)-0833, 2021). A site's number counts its element's sites in the structure's order.", "The remaining notes are on the crystal's structure and ground state.", "The gap in r²SCAN is typically 20 to 30% too narrow, by our tests."], "values": {"sites": {"K": {"Vzz_1e21_V_per_m2": 1.6, "asymmetry": 0.0, "Vzz_axis": "along c", "isotope": "39K", "quadrupole_coupling_size_MHz": 2.33, "highest_NQR_line_MHz": 1.16}, "Ca1": {"Vzz_1e21_V_per_m2": -2.81, "asymmetry": 0.53, "isotope": "43Ca", "quadrupole_coupling_size_MHz": 2.77, "highest_NQR_line_MHz": 0.577}, "Ca2": {"Vzz_1e21_V_per_m2": 4.25, "asymmetry": 0.05, "isotope": "43Ca", "quadrupole_coupling_size_MHz": 4.2, "highest_NQR_line_MHz": 0.899}, "Si1": {"Vzz_1e21_V_per_m2": 1.91, "asymmetry": 0.0}, "Si2": {"Vzz_1e21_V_per_m2": 0.98, "asymmetry": 0.0}, "S": {"Vzz_1e21_V_per_m2": 0.98, "asymmetry": 0.0, "isotope": "33S", "quadrupole_coupling_size_MHz": 1.64, "highest_NQR_line_MHz": 0.821}, "O1": {"Vzz_1e21_V_per_m2": 3.15, "asymmetry": 0.0, "isotope": "17O", "quadrupole_coupling_size_MHz": 1.95, "highest_NQR_line_MHz": 0.585}, "O2": {"Vzz_1e21_V_per_m2": 3.56, "asymmetry": 0.0, "isotope": "17O", "quadrupole_coupling_size_MHz": 2.2, "highest_NQR_line_MHz": 0.661}, "O3": {"Vzz_1e21_V_per_m2": 13.4, "asymmetry": 0.0, "isotope": "17O", "quadrupole_coupling_size_MHz": 8.29, "highest_NQR_line_MHz": 2.49}, "O4": {"Vzz_1e21_V_per_m2": 0.109, "asymmetry": 0.0, "isotope": "17O", "quadrupole_coupling_size_MHz": 0.067, "highest_NQR_line_MHz": 0.02}, "O5": {"Vzz_1e21_V_per_m2": 12.9, "asymmetry": 0.02, "isotope": "17O", "quadrupole_coupling_size_MHz": 7.98, "highest_NQR_line_MHz": 2.39}, "O6": {"Vzz_1e21_V_per_m2": 4.08, "asymmetry": 0.14, "isotope": "17O", "quadrupole_coupling_size_MHz": 2.52, "highest_NQR_line_MHz": 0.754}, "O7": {"Vzz_1e21_V_per_m2": 3.47, "asymmetry": 0.05, "isotope": "17O", "quadrupole_coupling_size_MHz": 2.15, "highest_NQR_line_MHz": 0.644}, "F": {"Vzz_1e21_V_per_m2": -0.94, "asymmetry": 0.0}}}, "structure": {"cell": {"a": 7.178, "c": 40.998}, "sites": [["K", "3a", 0, 0, 0], ["Ca", "18h", 0.1544, 0.8456, 0.5337], ["Ca", "18h", 0.1575, 0.8425, 0.3982], ["Si", "6c", 0, 0, 0.0828], ["Si", "6c", 0, 0, 0.2041], ["S", "6c", 0, 0, 0.3233], ["O", "6c", 0, 0, 0.1232], ["O", "6c", 0, 0, 0.2446], ["O", "6c", 0, 0, 0.3597], ["O", "6c", 0, 0, 0.4318], ["O", "18h", 0.1119, 0.8881, 0.6891], ["O", "18h", 0.1256, 0.8744, 0.1921], ["O", "18h", 0.1263, 0.8737, 0.0727], ["F", "3b", 0, 0, 0.5]], "relaxed_in": "r²SCAN", "starting_structure": "a measured one from the Crystallography Open Database"}, "ground_state": {"method": "r²SCAN", "program": "dft", "energy_above_hull_meV_per_atom": 0, "magnetic_order": "none"}, "run_times": {"this_property": ["r²SCAN single point with electric field gradients (46 atoms, 81 k-points): 11 s on 16 vCPUs (AMD EPYC)."]}}